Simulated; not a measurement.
{"formula": "Gd3Co2Ge4", "space_group": "C2/m", "property": "Bader charges", "method": {"name": "r²SCAN, with Bader's analysis of the density", "program": "our DFT code", "known_error": "In our tests on over 100 crystals, our DFT code's and VASP's mean charges of an element differed by 0.01 e in the median, and by about 0.3 e at most, in perchlorates, where our DFT code's match a calculation with all the electrons."}, "notes": ["Sites are numbered by element in the order of the structure's list, and are given only where an element's atoms differ by 0.05 e or more.", "A Bader charge is not an oxidation state: in a salt it's usually smaller, and in an alloy it also counts how the atoms share the space.", "Our own script averages the atoms' charges, and gives any maximum of the density on a bond between two like atoms of a non-metal or metalloid to those atoms.", "Electrons between the atoms, as in an electride, count as an atom's unless the density has a maximum there.", "The remaining notes are on the crystal's structure and ground state.", "r²SCAN puts the magnetic metals Cr, Fe and Co too low in energy beside many of their compounds, so one that has been made can seem unstable, most of all where that element is among its competing phases.", "A non-collinear magnetic order, of which none was calculated, may be lower.", "r²SCAN can give a metal moments that are too large, or that the real one lacks, and can choose the wrong order."], "caution": "The crystal's structure or ground state is in some doubt; see the notes after the results.", "structure": {"cell": {"a": 10.719, "b": 4.186, "c": 8.094, "beta": 107.59}, "sites": [["Gd", "2a", 0, 0, 0], ["Gd", "4i", 0.3759, 0, 0.3085], ["Co", "4i", 0.3104, 0, 0.6337], ["Ge", "4i", 0.1002, 0, 0.4007], ["Ge", "4i", 0.289, 0, 0.9201]], "relaxed_in": "r²SCAN", "starting_structure": "a calculated one from the Materials Project"}, "values": {"mean_charges_e": {"Gd": 1.47, "Co": -0.34, "Ge": -0.93}, "charges_of_unlike_sites_e": {"Ge1": -0.85, "Ge2": -1.01}, "mean_basin_volumes_Å3": {"Gd": 17.9, "Co": 14.8, "Ge": 22.5}}, "ground_state": {"method": "r²SCAN", "program": "our DFT code", "energy_above_hull_meV_per_atom": 21, "magnetic_order": "antiferromagnetic"}, "notes_on_the_results": {"notes": ["The remaining notes are on the crystal's structure and ground state.", "In its magnetic order, a distortion shifts atoms by up to 0.01 Å, which is averaged out in the structure that is given."]}, "run_times": {"this_property": ["Our DFT code, r²SCAN single point with Bader charges (18 atoms, 288 k-points, spin-polarised): 4.0 min on 16 vCPUs (AMD EPYC)."]}}